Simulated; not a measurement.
{"formula": "Y2Cu4GaGe3", "space_group": "P-4m2", "property": "plasma frequency and Fermi velocity", "method": {"name": "r²SCAN", "program": "The DFT code and BoltzTraP2 26.3.1", "known_error": "In our tests on 28 metals, its plasma frequencies missed the measured ones by 13% in the median and were mostly too high, most of all in the magnets Fe and FeSn, at 1.7 and 2.6 times the measured."}, "notes": ["BoltzTraP2 interpolated the bands from 315 irreducible k-points. The sums over the Fermi surface are at 300 K, without spin–orbit coupling. The plasma frequency is Drude's, unscreened. All electrons are taken to have one mean free path λ, which isn't calculated. Correlations that make electrons heavier are left out."], "structure": {"cell": {"a": 4.036, "c": 10.216}, "sites": [["Y", "2g", 0, 0.5, 0.2438], ["Cu", "1a", 0, 0, 0], ["Cu", "1b", 0.5, 0.5, 0], ["Cu", "2g", 0, 0.5, 0.6364], ["Ga", "1c", 0.5, 0.5, 0.5], ["Ge", "1d", 0, 0, 0.5], ["Ge", "2g", 0, 0.5, 0.8665]], "relaxed_in": "r²SCAN", "starting_structure": "a calculated one from the Alexandria database"}, "values": {"plasma_frequency_eV": 4.98, "rms_fermi_velocity_1e5_m_per_s": 7.12, "resistivity_times_mean_free_path_1e-16_ohm_m2": 14.7, "lowest_plasma_frequency_eV": 4.24, "highest_plasma_frequency_eV": 5.31, "resistivity_times_mean_free_path_along_best_axis_1e-16_ohm_m2": 13.0, "resistivity_times_mean_free_path_along_worst_axis_1e-16_ohm_m2": 19.8}, "ground_state": {"method": "r²SCAN", "program": "dft", "energy_above_hull_meV_per_atom": 15, "magnetic_order": "none"}, "notes_on_the_results": {"notes": ["The plasma frequency is 5.31 eV in the ab plane and 4.24 along c, with a root mean square of 4.98. On their own k-mesh, these sums have 0.31 states per eV and atom at the Fermi level.", "The resistivity times λ is 13.0 × 10⁻¹⁶ Ω m² in the ab plane and 19.8 along c, with a harmonic mean of 14.7."]}, "run_times": {"this_property": ["r²SCAN single point with band energies (10 atoms, 256 k-points, bands at 56 k-points): 24 s on 4 vCPUs (AMD EPYC).", "r²SCAN single point with band energies, 4 runs (10 atoms, 256 k-points): from 14 s (bands at 135 k-points) to 31 s (bands at 320 k-points) on 16 vCPUs (AMD EPYC), summing to 91 s.", "BoltzTraP2, band interpolation and Boltzmann transport, 3 runs (10 atoms, 5 bands): from 7 s (56 irreducible k-points) to 9 s (315 irreducible k-points) on 4 vCPUs (AMD EPYC), summing to 24 s.", "Together these used 27 vCPU-minutes."]}}